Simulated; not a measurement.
{"formula": "RbBe2(BO3)F2", "space_group": "R-3c", "property": "relaxed structure and formation energy", "method": {"name": "r²SCAN", "program": "dft", "known_error": "On oxides and halides in our tests, it missed measured formation enthalpies by 0.07 eV per atom and volumes by 1% on average. Its competing phases and elements may have used any of our builds. Put on one zero, their energies agreed within 0.13 meV per atom in nine of ten, but about one magnetic run in fifty ended in another state."}, "notes": ["A learned potential took the relaxation's first steps, and DFT finished it. No distortion of lower symmetry was looked for, except any that an order of spins or orbitals brings, so the crystal may be unstable against one.", "The hull is built from a list of measured and predicted phases of these elements, in the same method. Most of those were relaxed by a learned potential and then loosely by DFT, which in a few left the potential's cell as it was.", "The formation energy is relative to bcc Rb, hcp Be, α-rhombohedral B, O₂ molecules and F₂ molecules.", "The gap in r²SCAN is typically 20 to 30% too narrow, by our tests."], "values": {"formation_energy_eV_per_atom": -3.045, "energy_above_hull_meV_per_atom": 0, "cohesive_energy_eV_per_atom": 5.8, "band_gap_eV": 6.74, "gap_is_direct": true, "least_direct_gap_eV": 6.74, "density_g_per_cm3": 2.95, "volume_Å3_per_atom": 12.51, "magnetic_order": "none", "dimensions_of_bonding": 3, "is_polar": false, "nearest_neighbours_Å": {"B–O": 1.37, "Be–F": 1.53, "Rb–F": 2.83}, "neighbours": {"Rb": "6 F at 2.83 Å", "Be": "1 F at 1.53 Å and 3 O at 1.64 Å [BeFO₃ tetrahedron]", "B": "3 O at 1.37 Å", "O": "1 B at 1.37 Å and 2 Be at 1.64 Å", "F": "1 Be at 1.53 Å and 3 Rb at 2.83 Å"}, "shortest_distances_of_other_pairs_Å": {"Be–Be": 2.8, "Rb–Be": 3.75}, "lowest_mixture_of_other_formulas": [{"formula": "RbBe4(BO3)3", "space_group": "Pnma", "share_of_atoms": 0.378, "formation_energy_eV_per_atom": -2.775, "structure_is_from": "the Materials Project"}, {"formula": "Rb2BeF4", "space_group": "Pnma", "share_of_atoms": 0.311, "formation_energy_eV_per_atom": -3.31, "structure_is_from": "the Materials Project"}, {"formula": "Be2(BO3)F", "space_group": "R-3c", "share_of_atoms": 0.311, "formation_energy_eV_per_atom": -3.008, "structure_is_from": "the Materials Project"}], "energy_above_that_mixture_meV_per_atom": -31}, "measured": ["Measured on RbBe2BO3F2 (R32): optical gap 7.75 eV (UV absorption edge).", "Measured on RbBe2BO3F2 (R32): optical gap 8.18 eV (UV absorption edge).", "Measured on RbBe2BO3F2 (C2): volume 12.54 Å³/atom (diffraction)."], "structure": {"cell": {"a": 4.442, "c": 39.535}, "sites": [["Rb", "6b", 0, 0, 0], ["Be", "12c", 0, 0, 0.0976], ["B", "6a", 0, 0, 0.25], ["O", "18e", 0.3087, 0, 0.25], ["F", "12c", 0, 0, 0.1362]], "relaxed_in": "r²SCAN", "before_relaxation": {"source": "a calculated one from the Open Quantum Materials Database", "space_group": "R-3c", "cell": {"a": 4.427, "c": 38.283}, "sites": [["Rb", "6b", 0, 0, 0], ["Be", "12c", 0, 0, 0.0983], ["B", "6a", 0, 0, 0.25], ["O", "18e", 0.3101, 0, 0.25], ["F", "12c", 0, 0, 0.1383]]}}, "notes_on_the_results": {"notes": ["Through its 3 O and 1 F, Be shares corners with 3 Be (Be–O–Be 118°) and 3 B. Through its 3 O, B shares corners with 6 Be. That count leaves out Rb.", "Another structure of this formula, a measured one (COD 2104392) in space group R32, is level with the crystal, and has nearly the same volume.", "No moments survive from a start with parallel spins.", "The band gap is direct, at Γ."]}, "run_times": {"relaxation_and_ground_state": ["r²SCAN single point, 2 runs (18 atoms): 9 s (49 k-points, spin-polarised) and 11 s (196 k-points) on 4 vCPUs (AMD EPYC).", "r²SCAN relaxation (18 atoms, 49 k-points, 3 steps): 9 s on 4 vCPUs (AMD EPYC).", "r²SCAN single point with band energies, 2 runs (18 atoms, 49 k-points): 7 s (bands at 3 k-points) and 10 s (bands at 48 k-points) on 4 vCPUs (AMD EPYC).", "Together these used 3.1 vCPU-minutes."]}}